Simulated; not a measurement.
{"formula": "Zr2At3Br3", "space_group": "P-62m", "property": "refractive index and optical absorption", "method": {"name": "r²SCAN+rVV10 by independent particles, moved to HSE06's gap, without excitons, local fields, phonons or spin–orbit coupling", "program": "dft", "known_error": "In our tests on 54 crystals with direct gaps over 1.2 eV, it missed the refractive index measured below the gap by 3% on average, while Abbe numbers were about a quarter too high, and absorption near the edge was often only half the measured."}, "notes": ["The remaining notes are on the crystal's structure and ground state.", "Nearly all the compounds of At from which the hull is built are copies of like elements' compounds, so a missing competing phase is likelier than usual.", "Spin–orbit coupling, left out unless a result names it, is strong in At. In our r²SCAN tests it raised four astatides' formation energies by 0.2 eV per At atom, lowered KAtF₄'s by as much, and narrowed the astatides' gaps by up to 0.9 eV."], "caution": "Some of these results are doubtful; see the notes after them.", "values": {"refractive_index_at_long_wavelengths": 2.71, "electronic_permittivity": 7.74, "refractive_index_at_589_nm": 1.95, "refractive_index_at_589_nm_by_polarisation": {"across c": 2.4, "along c": 1.06}, "birefringence_at_long_wavelengths": 1.368, "birefringence_at_589_nm": 1.338, "abbe_number": null, "onset_of_direct_absorption_at_1_per_μm_eV": 1.27, "onset_above_band_gap_eV": 0.48, "onset_of_direct_absorption_at_10_per_μm_eV": 1.39, "direct_absorption_at_589_nm_per_μm": 19, "efficiency_of_an_ideal_solar_cell_0.5_μm_thick_by_direct_absorption_percent": 18.3}, "structure": {"cell": {"a": 7.294, "c": 6.465}, "sites": [["Zr", "2e", 0, 0, 0.2683], ["At", "3f", 0.339, 0, 0], ["Br", "3g", 0.6939, 0, 0.5]], "relaxed_in": "r²SCAN+rVV10", "starting_structure": "a guess, made by putting other elements into another crystal's structure, with its cell estimated from like compounds, by learned potentials and a fit to DFT's volumes"}, "ground_state": {"method": "r²SCAN+rVV10", "program": "dft", "energy_above_hull_meV_per_atom": 15, "magnetic_order": "none"}, "notes_on_the_results": {"notes": ["Every transition is moved up by 0.59 eV, which makes the least direct gap 1.08 eV, as in HSE06. The band gap in HSE06 is 0.79 eV, and without phonons nothing is absorbed between the two.", "The transition across r²SCAN+rVV10's least direct gap, at L, is forbidden or nearly so: its Kane energy 2|p|²/m is under 0.01 eV. The first transition at that point whose mean Kane energy is 1 eV or more lies 0.42 eV higher.", "Some polarisation reaches 1 per μm at 1.25 eV, and at 2.64 eV all of them do, a spread of 1.39 eV. By axis, it is first reached at 2.64 eV across c and 1.25 eV along c.", "Up to 8 eV, the mean ε₂, smoothed by 0.1 eV, has 5 peaks, of which the lowest in energy and the most prominent are 13 at 1.5 eV, 3.5 at 4.3 eV, 6.7 at 6.0 eV and 5.6 at 7.7 eV.", "Light of 589 nm lies above the direct gap, so the index there is the real part of a complex one, which we haven't tested and which can change fast with the wavelength. The mean index doesn't rise from 656 nm to 486, where it is 2.11 and 1.99, so it has no Abbe number.", "The mean indices, the absorption, its onsets and the efficiency are from n and k averaged over the three principal polarisations, whose permittivities are the eigenvalues of the complex tensor. The electronic permittivity is the mean of those eigenvalues in the static limit, and so needn't be the mean index squared. At 589 nm the three polarisations have indices of 1.06, 2.40 and 2.40, and coefficients 4πk/λ of 57, 0.57 and 0.57 per μm. Where the polarisations differ much, a real film or powder can be far from their mean, depending on its grains' size and orientation. For the first polarisation, ε₁ is negative, and a flat face would reflect 63% of the light, so the coefficient says how fast light dies away inside the crystal, and not how much of a beam is absorbed. Strong transitions at lower photon energies push at least one polarisation's ε₁ near or below zero there. Local fields and those transitions' lifetimes would move and weaken that resonance, so the values at this wavelength are only rough.", "Sunlight (AM1.5G) offers 55.2 mA/cm² above the band gap of 0.79 eV, of which a film 500 nm thick on a mirror, with no reflection at its front, absorbs 40.0 by direct transitions. With only the radiative loss of a perfect absorber with that gap, a film's efficiency would be 18.3%. That is as uncertain as the absorption near the edge.", "The shift exceeds the gap that it corrects, so the strength of the absorption near the edge is uncertain. Local fields would lower the index and the absorption most for light polarised perpendicular to its chains. If p, d or f levels of At form a band edge, spin–orbit coupling mixes them, which can brighten a weak or forbidden transition, though not one that parity forbids, and can shrink the spread between polarisations.", "Spin–orbit coupling, which is left out, narrows the least direct gap by 0.05 eV, and may move the onsets by as much.", "The onsets share the error of HSE06's gap. In our tests on 27 semiconductors to which it gave under 1 eV, HSE06 missed the measured gap by 0.2 eV on average.", "The remaining notes are on the crystal's structure and ground state.", "In r²SCAN+rVV10, a gap as narrow as this crystal's is often half the real one, or less."]}, "run_times": {"this_property": ["HSE06 single point with band energies (8 atoms, 80 k-points, bands at 5 k-points): 2.7 min on 16 vCPUs (Intel Xeon).", "r²SCAN+rVV10 single point with independent-particle optics, 2 runs (8 atoms, 150 k-points): 59 s (1 k-point for the optics, 22 empty bands) and 11 min (61 empty bands, k·p interpolation between the k-points) on 4 vCPUs (Intel Xeon).", "Together these used 93 vCPU-minutes."]}}